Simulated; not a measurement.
{"formula": "V2C", "space_group": "Pbcn", "property": "relaxed structure and ground state", "method": {"name": "r²SCAN+D3", "program": "dft", "in_general": "The crystal is relaxed with density functional theory in a plane-wave PAW code, using r²SCAN+D3, with spin. That is r²SCAN, a meta-GGA functional, with the D3(BJ) correction for dispersion forces. DFT starts from a learned potential's guess (PET-MAD or PET-OMat) where that lies near the starting structure, and from the starting structure too where the guess goes far. A few collinear magnetic orders are tried wherever a moment survives, and the relaxation keeps the starting symmetry unless such an order lowers it. All this is at 0 K, for perfectly ordered crystals, without zero-point energy, spin–orbit coupling or a Hubbard U. D3 adds an attraction between pairs of atoms, whose strength goes by their elements and their numbers of neighbours. It is used with Becke–Johnson damping and without its three-body term. D4 has one, but its pair terms differ too, since they depend on charges and have other fitted numbers. In the binding between layers, chains or molecules, that difference outweighed the triples in about half of 38 crystals that we compared. For some elements the pairs' strength can change abruptly with the number of neighbours, which put steps of up to 75 meV per atom in the energies of their measured crystals as we scaled the cells. Such steps turned up with Cr, Mn, Fe, Co, Ni, Ge, Mo, Tc, Ru, Pd, In, Sn, W, Re, Tl and Pb, though seldom with some of them."}, "structure": {"cell": {"a": 4.489, "b": 5.713, "c": 4.979}, "sites": [["V", "8d", 0.2419, 0.1169, 0.0756], ["C", "4c", 0, 0.3749, 0.25]], "relaxed_in": "r²SCAN+D3", "starting_structure": "a measured one from the Crystallography Open Database", "before_relaxation": {"space_group": "Pbcn", "cell": {"a": 4.567, "b": 5.744, "c": 5.026}, "sites": [["V", "8d", 0.247, 0.132, 0.079], ["C", "4c", 0, 0.38, 0.25]]}}, "values": {"volume_Å3_per_atom": 10.64, "density_g_per_cm3": 5.92, "formation_energy_eV_per_atom": -0.563, "band_gap_eV": 0.0, "magnetic_order": "none"}, "measured": ["Measured at an unlisted temperature: a = 4.567 Å, b = 5.744 Å and c = 5.026 Å (Dopovidi Akademii Nauk Ukrains'koi RSR, Seriya A: Fiziko-Matematichni Ta Tekhnichni Nauki 41, 387, 1979; COD 1533881). The relaxed volume is 3.1% smaller. In the measured cell, the relaxed fractional coordinates put every atom within 0.10 Å of its measured place."], "notes_on_the_results": {"notes": ["Relaxed V₂C: space group Pbcn, 12 atoms in the primitive cell, 10.64 Å³ per atom, 5.92 g/cm³", "Neighbours: V has 3 C (1 at 1.99, 1 at 2.00 and 1 at 2.03 Å) and 12 V at 2.66 to 2.92 Å. C has 6 V (2 at 1.99, 2 at 2.00 and 2 at 2.03 Å) [CV₆ octahedron, angles 87 to 93°].", "Formation energy: −0.563 eV per atom, from bcc V (space group Im-3m) and graphite (space group P6_3/mmc).", "Magnetism: no moments. No lower state came from starting with parallel or opposed spins.", "Band gap (r²SCAN+D3): none, so it is a metal. The density of states at the Fermi level, averaged over about 0.1 eV, is 0.45 per eV per atom."]}, "run_times": {"this_calculation": ["r²SCAN+D3 single point, 8 runs (12 atoms): from 7 s (252 k-points, light settings) to 53 s (252 k-points, spin-polarised, light settings) on 4 vCPUs (AMD EPYC), summing to 3.5 min.", "r²SCAN+D3 single point, 2 runs (12 atoms, 252 k-points, spin-polarised, light settings): 6 to 17 s each on 16 vCPUs.", "r²SCAN+D3 relaxation (12 atoms, 300 k-points, 7 steps): 7 s on 16 vCPUs (AMD EPYC).", "r²SCAN+D3 single point with band energies (12 atoms, 360 k-points, bands at 300 k-points): 7 s on 16 vCPUs (AMD EPYC).", "s-dftd3, D3 dispersion energies at several volumes (12 atoms): 1 s on 4 vCPUs (AMD EPYC).", "Together these used 24 vCPU-minutes."]}}